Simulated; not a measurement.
{"material": "Im-3m Na(100) on I-42m V₃S(110)", "family": "joints between two conductors", "design": {"substrate": "V3S", "film": "Na", "fit": 1}, "method": "One abrupt interface between two stoichiometric slabs in vacuum, at 0 K, with the film strained to the substrate. Indices are on the axes of each space group's standard setting. Each crystal was relaxed beforehand in r²SCAN+rVV10 in VASP. The learned potential PET-MAD ranked its faces and endings, and with D3 chose the arrangement, and but for magnetic metals and some other magnets set the film's thinning and inner displacements and each slab's far face, which DFT holds as they are. r²SCAN+rVV10 in our DFT code (PAW, 480 eV, dipole correction) relaxed up to 6 Å on each side of the interface, and the same atoms of each slab alone, for up to three pairs of endings. The values are those of the pair with the highest work of separation less the cost of its two cuts, which is the potential's less what the bare slabs gain in DFT.", "check_against_measurements": {"summary": "The works were compared with published values for 30 pairs. The 6 pairs of solid elements, whose values rest on estimated surface energies, were 0.27 J/m² off (root mean square), but the 24 of a metal on a carbide, nitride or boride, mostly measured as liquid drops and then raised by 28% (the median by which the solid metals' calculated surface energies exceed their liquids' measured surface tensions), were 1.3 J/m² too high on average, and their differences hardly beat predicting none (1.15 against 1.26 J/m²). The work functions of 41 faces, nearly all of elements, were 0.31 eV off, and 0.11 eV too low on average. Works between other compounds, and the distance, are unchecked. About a fifth of the library was added after this comparison: most of its magnets, ordered alloys and semimetals, every crystal of over 24 atoms, and those with Pr, Nd or a noble gas.", "properties": {"work of separation": {"bar": "missed, with an error in a change of 1.18 J/m², against a bar of 0.45 and 1.44 for predicting no change", "least_change_taken_as_resolved": "1.45 J/m²"}, "contact potential": {"bar": "missed, with an error in a change of 0.41 eV, against a bar of 0.30 and 0.82 for predicting no change", "least_change_taken_as_resolved": "0.45 eV"}}}, "warnings": ["Nothing tests how far the two crystals would react in time, or whether this interface could be grown. Other faces, endings or oxygen contents can give very different values."], "substrate": {"formula": "V3S", "space_group": "I-42m", "lattice_lengths_A": [9.382, 9.382, 4.521], "face": "(110)", "cells_in_the_ending": 1, "outer_planes_before_relaxing": "V₃, S₂ at 0.7 Å, V at 1.4 Å, V₄ at 2.7 Å", "on_the_relaxed_bare_face": "each element's outermost atom lies at a depth of 0.0 Å for V and 0.1 Å for S", "bare_work_function_eV": 3.58}, "film": {"formula": "Na", "space_group": "Im-3m", "lattice_lengths_A": [4.183, 4.183, 4.183], "face": "(100)", "cells_in_the_ending": 1, "outer_planes_before_relaxing": "Na, Na at 2.1 Å", "note": "The lattice lengths are the unstrained crystal's, and the bare levels the strained film's.", "bare_work_function_eV": 2.69}, "fit": "5 cells of Na(100) on 3 of V₃S(110), with [012] along [1-13], in 90.0 Å² and 126 atoms; the film is strained by +2.5% and +0.3% in the plane and −1.5% along its normal", "values": {"work_of_separation_J_per_m2": 0.96, "shortest_distance_across_A": 2.7, "contact_potential_eV": -0.89}, "standard_errors": {}, "definitions": {"work_of_separation_J_per_m2": "The energy to part the interface into two relaxed slabs, with the film still strained.", "shortest_distance_across_A": "The shortest distance between an atom of the substrate and one of the film.", "contact_potential_eV": "The film's work function less the substrate's, on the bare faces that join."}, "search": ["the learned potential PET-MAD, with D3's dispersion, relaxed 32 placings, and has a work of separation of 1.08 J/m² for this one", "V₃S ends, before relaxing and in one cell of its face, in V₃, S₂ at 0.7 Å, V at 1.4 Å, V₄ at 2.7 Å"], "other_endings": [], "bonding": "shortest distance across 2.70 Å (Na–S, the film's atom first); contacts within 1.17 times their covalent radii and 0.7 Å of both atoms' shortest: Na–S 5.6 per nm² at 2.70–3.03 Å, Na–V 24.4 per nm² at 2.99–3.64 Å", "structure": {"cell_A": [[6.782, 6.634, 0.0], [-6.782, 6.634, 0.0], [0.0, 0.0, 38.4]], "symbols": "V V V S S V V V V V V S S V V V V V V S S V V V V V V S S V V V V V V S S V V V V V V S S V V V V V V S S V V V V V V S S V V V V V V S S V V V V V V S S V V V V V V S S V V V V V V S S V V V Na Na Na Na Na Na Na Na Na Na Na Na Na Na Na Na Na Na Na Na Na Na Na Na Na Na Na Na Na Na", "substrate_atoms": 96, "positions_from_the_learned_potential_A": [[-3.55, 6.63, 7.53], [0.04, 9.06, 7.83], [2.3, 10.84, 7.84], [2.32, 8.5, 7.67], [0.06, 11.4, 7.66], [-5.6, 6.63, 8.63], [1.12, 7.87, 9.87], [-3.4, 5.39, 9.87], [-1.21, 9.22, 9.88], [1.05, 10.67, 9.89], [-1.03, 6.63, 11.1], [0.02, 11.37, 11.83], [2.28, 8.53, 11.82], [2.26, 10.9, 12.23], [0.0, 9.01, 12.23], [1.17, 6.63, 12.51], [-5.61, 6.63, 13.84], [2.26, 9.0, 14.14], [0.0, 10.9, 14.14], [0.03, 8.53, 14.56], [-4.49, 4.74, 14.52], [-3.29, 6.64, 15.27], [-1.14, 7.87, 16.49], [1.1, 12.04, 16.42], [1.06, 9.23, 16.51], [-3.44, 3.99, 16.43], [1.15, 6.64, 17.77], [-4.51, 4.71, 18.4], [0.0, 8.52, 18.61], [0.03, 10.85, 18.66], [2.27, 9.06, 18.71], [-1.34, 6.63, 18.96], [5.49, 6.63, 7.53], [2.3, 2.43, 7.83], [-2.22, 10.84, 7.84], [-2.2, 8.5, 7.67], [2.32, 4.76, 7.66], [3.44, 6.63, 8.63], [-3.4, 7.87, 9.87], [-1.14, 12.02, 9.87], [1.06, 2.59, 9.88], [3.31, 4.04, 9.89], [-5.56, 6.63, 11.1], [2.28, 4.74, 11.83], [-2.25, 8.53, 11.82], [-2.26, 10.9, 12.23], [2.26, 2.37, 12.23], [-3.35, 6.63, 12.51], [3.43, 6.63, 13.84], [-2.24, 9.0, 14.14], [2.26, 4.27, 14.14], [-4.49, 8.53, 14.51], [4.53, 4.72, 14.56], [5.71, 6.64, 15.26], [1.1, 1.23, 16.42], [3.37, 5.4, 16.5], [-3.44, 9.29, 16.41], [-1.17, 10.69, 16.49], [-3.33, 6.64, 17.75], [4.56, 4.77, 18.64], [-4.51, 8.58, 18.39], [2.28, 4.23, 18.71], [-2.25, 9.1, 18.61], [-5.75, 6.65, 18.78], [0.97, 6.63, 7.53], [-2.22, 2.43, 7.83], [0.04, 4.2, 7.84], [0.06, 1.86, 7.67], [-2.2, 4.76, 7.66], [-1.08, 6.63, 8.63], [-1.14, 1.24, 9.87], [1.12, 5.39, 9.87], [3.32, 9.22, 9.88], [-1.21, 4.04, 9.89], [3.49, 6.63, 11.1], [-2.24, 4.74, 11.83], [0.02, 1.9, 11.82], [0.0, 4.26, 12.23], [-2.26, 2.37, 12.23], [5.69, 6.63, 12.51], [-1.09, 6.63, 13.84], [0.0, 2.37, 14.14], [-2.24, 4.27, 14.14], [4.53, 8.55, 14.56], [0.02, 4.74, 14.56], [1.21, 6.63, 15.29], [3.36, 7.87, 16.49], [-1.15, 5.39, 16.5], [-1.18, 2.59, 16.49], [1.06, 4.03, 16.51], [5.7, 6.64, 17.74], [0.01, 4.76, 18.61], [4.55, 8.51, 18.63], [-2.25, 4.19, 18.65], [0.02, 2.42, 18.63], [3.24, 6.64, 18.89], [-5.86, 7.39, 30.87], [-0.43, 3.41, 28.81], [-5.85, 7.4, 26.76], [-0.45, 3.54, 24.8], [-5.87, 7.4, 23.3], [-0.3, 3.71, 21.33], [-1.79, 6.07, 30.87], [-3.15, 8.72, 28.81], [-1.78, 6.08, 26.76], [-3.02, 8.92, 24.71], [-1.86, 6.24, 22.86], [-3.87, 8.16, 20.99], [-0.43, 10.05, 30.87], [4.99, 6.06, 28.81], [-0.42, 10.06, 26.76], [4.88, 6.05, 24.67], [-0.57, 9.63, 21.6], [5.75, 6.46, 20.9], [3.64, 8.72, 30.87], [-4.5, 4.74, 28.81], [3.65, 8.73, 26.76], [-4.55, 4.5, 24.67], [3.59, 8.65, 21.92], [-4.35, 4.89, 21.09], [2.28, 4.74, 30.87], [0.92, 7.39, 28.81], [2.29, 4.75, 26.76], [1.05, 7.37, 24.58], [3.03, 4.67, 21.94], [0.98, 6.87, 20.92]], "relaxed_positions_A": [[-3.55, 6.63, 7.53], [0.04, 9.06, 7.83], [2.3, 10.84, 7.84], [2.32, 8.5, 7.67], [0.06, 11.4, 7.66], [-5.6, 6.63, 8.63], [1.12, 7.87, 9.87], [-3.4, 5.39, 9.87], [-1.21, 9.22, 9.88], [1.05, 10.67, 9.89], [-1.03, 6.63, 11.1], [0.02, 11.37, 11.83], [2.28, 8.53, 11.82], [2.26, 10.9, 12.23], [0.0, 9.01, 12.23], [1.17, 6.63, 12.51], [-5.61, 6.63, 13.84], [2.26, 9.0, 14.14], [0.0, 10.9, 14.14], [0.02, 8.53, 14.58], [-4.5, 4.74, 14.56], [-3.32, 6.64, 15.3], [-1.19, 7.87, 16.51], [1.07, 12.05, 16.46], [1.06, 9.24, 16.54], [-3.44, 4.0, 16.49], [1.14, 6.64, 17.79], [-4.52, 4.71, 18.47], [-0.0, 8.51, 18.64], [-0.0, 10.84, 18.73], [2.25, 9.05, 18.78], [-1.36, 6.63, 18.95], [5.49, 6.63, 7.53], [2.3, 2.43, 7.83], [-2.22, 10.84, 7.84], [-2.2, 8.5, 7.67], [2.32, 4.76, 7.66], [3.44, 6.63, 8.63], [-3.4, 7.87, 9.87], [-1.14, 12.02, 9.87], [1.06, 2.59, 9.88], [3.31, 4.04, 9.89], [-5.56, 6.63, 11.1], [2.28, 4.74, 11.83], [-2.25, 8.53, 11.82], [-2.26, 10.9, 12.23], [2.26, 2.37, 12.23], [-3.35, 6.63, 12.51], [3.43, 6.63, 13.84], [-2.24, 9.01, 14.14], [2.26, 4.27, 14.14], [-4.5, 8.53, 14.55], [4.52, 4.72, 14.58], [5.7, 6.64, 15.29], [1.07, 1.23, 16.46], [3.33, 5.41, 16.51], [-3.43, 9.28, 16.47], [-1.18, 10.68, 16.53], [-3.36, 6.64, 17.8], [4.55, 4.77, 18.65], [-4.51, 8.58, 18.45], [2.26, 4.24, 18.79], [-2.26, 9.1, 18.71], [-5.75, 6.65, 18.8], [0.97, 6.63, 7.53], [-2.22, 2.43, 7.83], [0.04, 4.2, 7.84], [0.06, 1.86, 7.67], [-2.2, 4.76, 7.66], [-1.08, 6.63, 8.63], [-1.14, 1.24, 9.87], [1.12, 5.39, 9.87], [3.32, 9.22, 9.88], [-1.21, 4.04, 9.89], [3.49, 6.63, 11.1], [-2.24, 4.74, 11.83], [0.02, 1.9, 11.82], [0.0, 4.26, 12.23], [-2.26, 2.37, 12.23], [5.69, 6.63, 12.51], [-1.09, 6.63, 13.84], [0.0, 2.37, 14.14], [-2.25, 4.26, 14.14], [4.53, 8.54, 14.58], [0.01, 4.73, 14.59], [1.19, 6.63, 15.31], [3.33, 7.86, 16.51], [-1.19, 5.4, 16.52], [-1.19, 2.6, 16.53], [1.06, 4.03, 16.54], [5.68, 6.64, 17.76], [-0.0, 4.76, 18.63], [4.54, 8.52, 18.63], [-2.28, 4.2, 18.76], [-0.01, 2.41, 18.72], [3.21, 6.64, 18.85], [-5.87, 7.39, 30.94], [-0.44, 3.4, 28.89], [-5.86, 7.4, 26.84], [-0.49, 3.54, 24.9], [-5.96, 7.43, 23.35], [-0.26, 3.78, 21.39], [-1.8, 6.06, 30.94], [-3.16, 8.71, 28.89], [-1.79, 6.07, 26.84], [-3.05, 8.9, 24.82], [-1.91, 6.24, 22.85], [-3.9, 8.13, 21.05], [-0.44, 10.04, 30.94], [4.98, 6.06, 28.89], [-0.43, 10.05, 26.84], [4.87, 6.04, 24.78], [-0.62, 9.6, 21.77], [5.69, 6.45, 20.9], [3.63, 8.71, 30.94], [-4.51, 4.73, 28.89], [3.64, 8.73, 26.84], [-4.56, 4.51, 24.77], [3.62, 8.66, 22.02], [-4.52, 4.83, 21.19], [2.27, 4.73, 30.94], [0.91, 7.38, 28.89], [2.28, 4.74, 26.84], [1.05, 7.35, 24.64], [3.03, 4.68, 22.06], [1.0, 6.9, 20.93]], "largest_force_eV_per_A": 0.049}, "run_times": ["structure search with the learned potential PET-MAD and D3 (126 atoms): 215 s on 16 vCPUs (AMD EPYC).", "r²SCAN+rVV10 relaxation of a slab in our DFT code, 3 runs (30 to 126 atoms): 17 to 410 s each on 16 vCPUs (Intel Xeon).", "r²SCAN+rVV10 single point of a slab in our DFT code, 3 runs (30 to 126 atoms): 23 to 377 s each on 16 vCPUs (Intel Xeon)."]}